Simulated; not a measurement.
{"step": "Hf(CH3)(Cp)* → Hf(CH3)* + (Cp)*", "abbreviations": {"Cp": "cyclopentadienyl, C5H5"}, "face": "HfSi(210)", "about": "Part of a network of reactions for the thermal atomic layer deposition of HfSi on itself. The slab was cut from the crystal at rev-vdW-DF2's lattice (a = 6.878, b = 3.778, c = 5.234 Å), and is 6.0 Å thick, with its lowest 42% of atoms held and Si outermost. In rev-vdW-DF2 it had the lowest surface energy of 39 endings of 9 low-index faces that aren't polar, each in its smallest cell, at chemical potentials midway between those of the film's equilibria with its two neighbouring solids. In rev-vdW-DF2's tests of this slab with Cl, CO and an adatom, a finer k-mesh than the energies' moved an energy of adsorption by up to 0.004 eV (0.2%), a wider cell (where the site was the same) by 0.009 eV (0.5%), and more held layers by 0.07 eV (4.1%), where the percentages are of those energies' mean size.", "method": "Plane-wave PAW DFT in our DFT code. rev-vdW-DF2 made the structures and vibrations, from starts that learned potentials proposed, and r²SCAN+rVV10, optB88-vdW and RPBE are single points on those structures. optB88-vdW is close kin to rev-vdW-DF2, so their agreement shows little, and RPBE has no dispersion, so it binds large fragments too weakly. A star marks what is adsorbed. Each fragment is alone in its cell on a clean face, where a film that grows is crowded and rough. Energies are electronic, with no zero-point energy unless they say so. The slab is Hf24Si24, with its lowest 20 atoms held, in a cell of 1.07 nm² by 25 Å, with a dipole correction. Its k-mesh is 2×2 shifted for structures and 3×3 for energies, which are extrapolated from a Gaussian smearing of 0.2 eV. Each energy had a search for lower electronic states. rev-vdW-DF2's also tested for a magnet, and the other methods have spin only where it found one. Wavenumbers are with the slab held still, so by the reduced mass the stretch of a bond to one of its atoms is too low, by up to about half where that atom is much the lighter. Reactants and products are each at their lowest found, and apart, from runs that aren't among those timed here. Atoms count as bonded within 1.22 times the sum of their covalent radii plus 0.1 Å, and hollows of different stacking aren't told apart.", "search": "The learned potential PET-MAD began 32 scans, and refined the lowest. DFT tried 1 of the lowest paths, and a lower one may exist. Moves between sites and conformers are taken to be faster than the step. One calculator jumped between all these structures, which is the likely cause of any warning on its trajectory's energy.", "known_errors": ["Against 15 barriers of small molecules on Ru, Rh, Ir and NiAl, derived from measurements (three are those of functionals that match molecular beams, one of them RPBE), the mean absolute error was 0.41 eV (46% of the mean size) in rev-vdW-DF2, 0.50 (55%) in r²SCAN+rVV10, 0.35 (39%) in optB88-vdW and 0.16 (18%) in RPBE. On average rev-vdW-DF2 put the 7 from the gas 0.56 eV (77%) too low, the 5 splittings on the surface 0.29 eV (31%) too low and the 3 recombinations 0.28 eV (22%) too high. In rev-vdW-DF2, 29 differences between them of over 0.2 eV (0.87 on average) were 58% off, and 86% had the right sign. So rev-vdW-DF2 missed our pass mark (0.2 eV and 25%, with differences under 50% off and 85% right in sign). RPBE met it. Trends between faces are barely tested. No measured case had a halogen, a precursor or a large ligand, or was on Mo or a silicide.", "In all 26 whole reactions that were checked against tabulated enthalpies (of metal halides, carbonyls and RuO₄), all four methods put the way from the gaseous precursor to the film too far uphill, by a mean 1.6 to 1.9 eV a molecule (47% to 57% of the mean size). Their spread doesn't show this error, and how it's shared among the steps is unknown.", "A random 162 steps were searched again on PET-MAD alone, about three times as hard and from another seed. In rev-vdW-DF2 its top was over 0.1 eV lower (about 14% of a typical barrier) in 24, and that much higher in 11. Only 10 of the lower ones were converged saddles that lead to the products, and those were at most 0.5 eV lower.", "As a test of the program alone, VASP made r²SCAN+rVV10 single points on the same structures for 1099 steps of smaller fragments without spin. Its barriers differed from our DFT code's by a mean 0.004 eV (0.6% of their mean size), and by at most 0.03."], "outcome": "The top is a saddle that was converged on DFT's forces, with a negative curvature along its mode. DFT relaxations from its two sides gave the structures before and after it. Those could stop at 0.05 eV/Å, so either may be a shelf and no true minimum. It's the highest point of a path of several stages, not all of which DFT followed.", "top_above_the_reactants_eV": {"rev-vdW-DF2": 2.23, "r²SCAN+rVV10": 2.58, "optB88-vdW": 2.18, "RPBE": 2.43, "range": "0.40 eV, 17% of their mean size (0.40 eV without RPBE)"}, "reaction_energy_eV": {"rev-vdW-DF2": 1.43, "r²SCAN+rVV10": 1.73, "optB88-vdW": 1.41, "RPBE": 1.55, "range": "0.32 eV, 21% of their mean size (0.32 eV without RPBE)", "signs": "agree"}, "rates": {"about": "By transition-state theory, at kT/h over the highest in free energy of the top and the two sides, with no tunnelling, diffusion or count of equivalent paths. Where two fragments meet, a constant is per site, and is to be multiplied by both coverages. The adsorbate's atoms vibrate harmonically on a rigid slab, with imaginary modes and those under 50 cm⁻¹ raised to that, which understates the entropy of what is loosely bound.", "°C": [200, 300, 400], "forward": {"rev-vdW-DF2_zero_point_change_to_the_top_eV": -0.01, "rev-vdW-DF2_prefactor_over_the_top_at_300_°C_per_s": "1.8e+12", "log10_rate_constant_per_s": {"rev-vdW-DF2": [-11.5, -7.3, -4.4], "r²SCAN+rVV10": [-15.2, -10.4, -7.0], "optB88-vdW": [-10.9, -6.8, -4.0], "RPBE": [-13.6, -9.1, -5.9], "range": [4.3, 3.6, 3.0], "range_without_RPBE": [4.3, 3.6, 3.0]}}, "backward": {"rev-vdW-DF2_zero_point_change_to_the_top_eV": -0.01, "rev-vdW-DF2_prefactor_over_the_top_at_300_°C_per_s": "1.3e+12", "log10_rate_constant_per_s": {"rev-vdW-DF2": [3.7, 5.2, 6.2], "r²SCAN+rVV10": [3.2, 4.8, 5.9], "optB88-vdW": [4.1, 5.5, 6.5], "RPBE": [2.9, 4.5, 5.6], "range": [1.2, 1.0, 0.9], "range_without_RPBE": [0.9, 0.7, 0.6]}}}, "in_rev-vdW-DF2": {"apart": {"Hf(CH3)(Cp)*": "Hf to 3 Hf and 2 Si; C to 1 Hf (×2); H to 1 Hf", "Hf(CH3)*": "Hf to 4 Hf and 2 Si; C to 1 Hf", "(Cp)*": "C to 1 Hf (×5)"}, "along_the_path": {"before": {"eV_against_the_top_on_the_structures_mesh": -0.55, "parting_Hf1–C8_Å": 2.54, "bonded": "Hf to 4 Hf and 2 Si; C to 1 Hf (×6)"}, "top": {"eV_against_the_top_on_the_structures_mesh": 0.0, "parting_Hf1–C8_Å": 3.49, "bonded": "Hf to 2 Hf and 3 Si; C to 1 Hf (×6)"}, "after": {"eV_against_the_top_on_the_structures_mesh": 0.0, "parting_Hf1–C8_Å": 3.73, "bonded": "Hf to 2 Hf and 3 Si; C to 1 Hf (×6); H to 1 Hf"}}, "at_the_top": {"bonds_to_the_slab_Å": {"Hf1–Hf(s)": [2.73, 3.02], "Hf1–Si(s)": [2.75, 2.85, 3.08], "C2–Hf(s)": [2.5], "C6–Hf(s)": [2.55], "C8–Hf(s)": [2.53], "C10–Hf(s)": [2.53], "C12–Hf(s)": [2.54], "C14–Hf(s)": [2.55]}, "own_bonds_Å": {"Hf1–C2": 2.29, "C6–C8": 1.42, "C8–C10": 1.42, "C10–C12": 1.43, "C6–C14": 1.41, "C12–C14": 1.42}, "bader_charge_e": -0.19, "bader_charges_e": {"Hf1": 1.02, "C2": -0.58, "C6": -0.14, "C8": -0.17, "C10": -0.15, "C12": -0.16, "C14": -0.14}, "work_function_eV": {"clean": 4.4, "with_it": 3.66}, "d_band_centre_of_the_bonded_atoms_when_clean_eV": 1.4, "largest_move_of_a_slab_atom_Å": 0.66, "wavenumbers_cm-1": "33 64 70 89 109 133 137 227 250 258 273 316 388 517 563 583 592 756 780 791 818 825 856 881 982 1000 1037 1051 1114 1197 1233 1313 1347 1357 1367 1412 1415 2756 2810 2948 3001 3118 3139 3150 3157", "structure_Å": "Hf1 0.00 0.00 1.44; C2 1.00 1.92 2.18; H3 1.18 3.00 1.93; H4 0.15 1.97 2.90; H5 1.91 1.62 2.74; C6 2.47 -3.34 2.46; H7 1.52 -3.86 2.50; C8 2.67 -1.93 2.59; H9 1.91 -1.19 2.85; C10 4.06 -1.67 2.50; H11 4.54 -0.70 2.60; C12 4.73 -2.92 2.31; H13 5.80 -3.07 2.26; C14 3.74 -3.94 2.29; H15 3.92 -5.00 2.18; Si(s) 1.60 -0.34 -0.77; Hf(s) -1.18 -0.34 -1.00; Hf(s) 1.03 2.24 -0.30; Si(s) -1.73 2.15 0.07; Si(s) 0.54 -2.42 0.03; Hf(s) 3.36 -2.49 0.22"}}, "doubts": ["Some of these results are doubtful; see the notes after them."], "notes_on_the_results": {"doubts": ["On a rigid slab the saddle has no imaginary mode, so its lowest one is left out of the rates."]}, "run_times": ["a search for a fragment's poses with the learned potential PET-MAD (63 atoms): 657 s on 16 vCPUs (AMD EPYC).", "a search for a step's saddles with the learned potential PET-MAD (63 atoms): 737 s on 16 vCPUs (AMD EPYC).", "rev-vdW-DF2 search for a saddle and its ends in our DFT code, with the learned potential PET-MAD choosing the steps (63 atoms): 2,068 s on 16 vCPUs (AMD EPYC).", "rev-vdW-DF2 relaxation of a slab in our DFT code (48 atoms): 69 s on 16 vCPUs (Intel Xeon).", "rev-vdW-DF2 single point on a slab in our DFT code, with a search for lower electronic states, 3 runs (48 to 63 atoms): 46 to 578 s each on 16 vCPUs (AMD EPYC, Intel Xeon).", "r²SCAN+rVV10 single point on a slab in our DFT code, with a search for lower electronic states, 2 runs (48 to 63 atoms): 94 to 287 s each on 16 vCPUs (AMD EPYC, Intel Xeon).", "optB88-vdW single point on a slab in our DFT code, with a search for lower electronic states, 2 runs (48 to 63 atoms): 55 to 107 s each on 16 vCPUs (Intel Xeon).", "RPBE single point on a slab in our DFT code, with a search for lower electronic states, 2 runs (48 to 63 atoms): 33 to 85 s each on 16 vCPUs (AMD EPYC, Intel Xeon).", "rev-vdW-DF2 force constants of an adsorbate by finite differences in our DFT code, 3 runs (63 atoms): 493 to 734 s each on 16 vCPUs (AMD EPYC, Intel Xeon)."]}